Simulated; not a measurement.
{"formula": "CrSnSe2", "space_group": "P2_1/m", "property": "Mössbauer parameters", "of": {"nucleus": "119Sn"}, "method": {"name": "r²SCAN+rVV10", "program": "dft", "known_error": "In our tests its isomer shifts missed 27 measured ones by 0.12 mm/s on average, and its splittings were typically a quarter off, and too large for tin(II)."}, "notes": ["The parameters are for atoms at rest. Velocities are for the γ ray of 23.87 keV. The splitting has the sign of eQVzz, for the excited level's tabulated quadrupole moment Q of −132 mb (Stone, IAEA, INDC(NDS)-0833, 2021).", "The hyperfine field rests on the calculated magnetic order, leaves out its orbital and dipolar parts, and isn't given as a value. At Sb in Pd₂MnSb it was 15% too large (Phys. Rev. C 13, OSTI 7362589).", "The isomer shift is against CaSnO₃ or SnO₂, from the density at the nucleus by a straight line that is fitted to the measured shifts of 27 sites. How well it ranks similar crystals hasn't been tested.", "Spin–orbit coupling is left out, which can move the gradients at and beside Sn. In our tests it moved some heavy elements' by next to nothing, and Bi's in Bi₂Se₃ by over half.", "The gradients are those of the magnetic state, whose order, uneven filling of the orbitals or slight distortion can give a site a gradient or an asymmetry that the structure's symmetry forbids.", "The remaining notes are on the crystal's structure and ground state.", "Without a U, r²SCAN+rVV10 can turn an insulating sulfide or selenide with moments into a metal, as r²SCAN did GaV₄S₈ in our tests, though most such metals had no gap in HSE06 either.", "r²SCAN+rVV10 can give a metal moments that are too large, or that the real one lacks, and can choose the wrong order."], "caution": "The crystal's structure or ground state is in some doubt; see the notes after the results.", "structure": {"cell": {"a": 6.037, "b": 3.571, "c": 8.88, "beta": 102.88}, "sites": [["Cr", "2e", 0.2409, 0.25, 0.0016], ["Sn", "2e", 0.7416, 0.25, 0.4943], ["Se", "2e", 0.639, 0.25, 0.1594], ["Se", "2e", 0.856, 0.25, 0.8289]], "relaxed_in": "r²SCAN+rVV10", "starting_structure": "a calculated one from the Alexandria database"}, "values": {"sites": {"Sn": {"isomer_shift_mm_per_s": 3.09, "quadrupole_splitting_mm_per_s": -0.66, "Vzz_1e21_V_per_m2": 7.96, "asymmetry": 0.17, "Vzz_axis": "towards a neighbouring Se", "contact_hyperfine_field_T": null}}}, "ground_state": {"method": "r²SCAN+rVV10", "program": "dft", "energy_above_hull_meV_per_atom": 75, "magnetic_order": "antiferromagnetic"}, "notes_on_the_results": {"notes": ["At Sn the calculation gives a contact hyperfine field of size 3.1 T.", "By Löwdin's projections, Sn's valence shell holds 1.76 s and 2.06 p electrons, of which the p orbital along the axis of Vzz holds 0.58 electrons, and the two across it 0.74 each on average. These counts move charge from anions to cations, so they compare only between sites with like neighbours, and to about 0.03 electron. In our tests an imbalance of under 0.2 electron followed the gradient poorly. In a few test crystals an s electron was worth about +3.6 mm/s of shift, and a p electron −0.4.", "The remaining notes are on the crystal's structure and ground state.", "The crystal's relaxation began in space group P3m1 with 4 atoms in the primitive cell, and didn't keep that symmetry.", "The pattern of the opposed spins is in doubt, since the order that was lowest in rougher runs seems to lack a change of structure by which the ground state gained.", "Against the structure on which the magnetic orders were first compared, the lowest one's relaxation strains the crystal by up to 13.2% and shifts atoms by up to 0.82 Å."]}, "run_times": {"this_property": ["r²SCAN+rVV10 single point with electric field gradients, 2 runs (16 atoms, spin-polarised): 76 s (240 k-points) and 2.8 min (486 k-points) on 16 vCPUs (Intel Xeon).", "r²SCAN+rVV10 single point (16 atoms, 864 k-points, spin-polarised): 4.1 min on 16 vCPUs (Intel Xeon).", "Together these used 2.2 vCPU-hours."]}}